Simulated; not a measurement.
{"formula": "C12H8FeN4S2", "space_group": "C2/c", "property": "band gap under pressure", "method": {"name": "r²SCAN+rVV10, from cells of slightly less and more volume with the shape and atoms relaxed, at 0 K", "program": "dft", "known_error": "In our tests of r²SCAN on nine mostly stiff crystals without moments, the gap's dE/d ln V was on average 1.0 eV from the measured one and its dE/dP 7 meV per GPa, though a soft crystal's error per GPa can be many times that."}, "notes": ["Its molecules, chains or layers are only weakly bound to one another, so the modulus, and any slope per GPa, is rough.", "The remaining notes are on the crystal's structure and ground state.", "The gap in r²SCAN+rVV10 is typically 20 to 30% too narrow, by our tests."], "caution": "Some of these results are doubtful; see the notes after them.", "structure": {"cell": {"a": 10.987, "b": 11.119, "c": 10.867, "beta": 113.21}, "sites": [["Fe", "4e", 0, 0.0027, 0.25], ["C", "4e", 0, 0.4362, 0.25], ["C", "4e", 0, 0.5681, 0.25], ["C", "8f", 0.0172, 0.2417, 0.6526], ["C", "8f", 0.0212, 0.3659, 0.651], ["C", "8f", 0.0906, 0.2461, 0.2227], ["C", "8f", 0.0911, 0.3701, 0.2175], ["C", "8f", 0.1473, 0.0003, 0.0648], ["N", "4e", 0, 0.1823, 0.25], ["N", "4e", 0, 0.8221, 0.25], ["N", "8f", 0.1031, 0.0024, 0.1467], ["H", "8f", 0.0284, 0.1907, 0.5731], ["H", "8f", 0.0372, 0.4101, 0.5698], ["H", "8f", 0.1653, 0.1951, 0.2042], ["H", "8f", 0.1663, 0.4141, 0.1928], ["S", "8f", 0.1987, 0.0044, 0.4425]], "relaxed_in": "r²SCAN+rVV10", "starting_structure": "a measured one from the Crystallography Open Database"}, "values": {"gap_slope_with_pressure_meV_per_GPa": -72.8, "gap_slope_with_log_volume_eV": 0.92, "least_direct_gap_slope_with_log_volume_eV": 0.46, "hydrostatic_bulk_modulus_GPa": 12.6}, "ground_state": {"method": "r²SCAN+rVV10", "program": "dft", "energy_above_hull_meV_per_atom": 249, "band_gap_eV": 1.28, "magnetic_order": "none"}, "notes_on_the_results": {"notes": ["With 2% less and more volume (steps of 0.02 in ln V), and the shape and atoms relaxed, the pressure changes by +0.27 and −0.23 GPa, which is a bulk modulus of 12.6 GPa. Each 1% of volume changes a by 0.81%, b by 0.02% and c by −0.01%, and the angles too.", "The r²SCAN+rVV10 gap changes by −19 meV when squeezed and by +17 meV when stretched, so dE/d ln V is 0.92 eV and dE/dP is −72.8 meV per GPa.", "The least direct gap changes by −10 meV when squeezed and by +9 meV when stretched, so its dE/d ln V is 0.46 eV and its dE/dP is −36.5 meV per GPa.", "A slope of under 1 eV in the volume is within the method's error, so even its sign is unsure.", "The remaining notes are on the crystal's structure and ground state.", "Its volume ends 11% smaller than in the measured structure from which it began. The calculation leaves out thermal and zero-point expansion.", "An atom of Fe has a shortest bond of 1.88 Å, against 2.11 in the starting structure. So it may have ended in a lower spin state than the real crystal's, and then the structure, moments and gap aren't the real one's."]}, "run_times": {"this_property": ["r²SCAN+rVV10 relaxation in a fixed cell, 9 runs (54 atoms, 64 k-points): from 19 s (1 step) to 74 s (8 steps) on 16 vCPUs (AMD EPYC), summing to 7.9 min.", "r²SCAN+rVV10 single point with band energies, 3 runs (54 atoms, 18 k-points, bands at 25 k-points): 13 to 15 s each on 16 vCPUs (AMD EPYC), summing to 42 s.", "Together these used 2.3 vCPU-hours."]}}